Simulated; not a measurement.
{"formula": "SrLa2Ag2", "space_group": "P4/mbm", "property": "optical response and colour of a metal", "method": {"name": "r²SCAN", "program": "dft", "known_error": "In our tests on 21 metals, its reflectance near 633 nm missed the measured one by 4 percentage points in the median, but by 19 to 28 in copper, TiN and AuAl₂, and in an earlier test by 38 in VN."}, "notes": ["The spectrum is that of independent particles, without local fields or spin–orbit coupling. The free electrons' damping isn't calculated, but taken as 0.1 eV. The transitions between bands are smeared by 0.1 eV, and their lifetimes, which would smooth peaks and dips, are left out.", "A reflectance is a flat surface's at normal incidence, and the colour is that of its mirror reflection in daylight. They and ε are means over polarisations. The film is free-standing and has that mean ε, and the sunlight is AM1.5G. The sphere is far smaller than the wavelength, and a value for a range is a mean over photon energy.", "r²SCAN puts the filled d bands of Ag too high, so any transitions from them begin too low, in a true metal by some tenths of an eV. r²SCAN misplaces the f levels of La, so the transitions from or to them are unreliable.", "The lowest plasmon is taken as the first energy at which ε₁ rises through zero with an ε₂ under 2, or under 5 if that zero is sharp. The strongest peak of energy loss can lie far higher. Over 8 eV ε₁ often grazes zero, so the plasmon can be many eV wide, and another zero could have counted. Its energy hasn't been tested against measurement."], "structure": {"cell": {"a": 8.807, "c": 4.081}, "sites": [["Sr", "2a", 0, 0, 0], ["La", "4h", 0.1583, 0.6583, 0.5], ["Ag", "4g", 0.3748, 0.8748, 0]], "relaxed_in": "r²SCAN", "starting_structure": "a calculated one from the Alexandria database"}, "values": {"unscreened_plasma_energy_of_free_electrons_eV": 2.63, "least_unscreened_plasma_energy_over_polarisations_eV": 2.57, "polarisation_of_plasmon_and_onset": "none, as they are those of the mean ε", "lowest_plasmon_eV": 10.47, "interband_onset_eV": null, "reflectance_percent": {"450 nm": 47, "550 nm": 59, "633 nm": 62, "650 nm": 62}, "permittivity_at_633_nm": {"ε1": -8.1, "ε2": 12}, "interband_ε2": {"0.5 eV": 80, "0.75 eV": 43, "1 eV": 38, "1.25 eV": 27, "1.5 eV": 16, "2 eV": 11, "3 eV": 6.4, "5 eV": 4.3}, "plasmonic_quality_−ε1/ε2_at_633_nm": 0.7, "colour_CIELAB": {"L*": 80, "a*": 0, "b*": 11, "C*": 11}, "sunlight_absorbed_by_an_opaque_piece_percent": 38, "daylight_through_a_10_nm_film_percent": 43, "width_of_hyperbolic_range_eV": 0.0, "absorption_of_a_small_sphere_in_water_um2_per_um3": {"400 to 700 nm": 32, "700 to 1350 nm": 6.4}, "mean_interband_ε2_from_800_to_2500_nm": 37}, "ground_state": {"method": "r²SCAN", "program": "dft", "energy_above_hull_meV_per_atom": 69, "magnetic_order": "none"}, "notes_on_the_results": {"notes": ["The free electrons' plasma energy is 2.63 eV (2.6 across c and 2.7 along c). The mean ε₁ first rises through zero at 4.14 eV, but with an ε₂ of 3.9 that is too damped to count as a plasmon. With such a loss a zero counts only if its width is under a fifth of its energy, and this one's width is 2.88 eV. The lowest zero that is sharp, or has little loss, is the plasmon at 10.47 eV.", "Up to 8 eV, the mean ε₂ of the transitions between bands has a local peak of 4.6 at 5.3 eV. It is already over 1 at 0.3 eV, the lowest energy that is looked at, so no onset is given. A clear window, in which it stays under 1 just above the plasmon, is looked for only where the plasmon lies under 5 eV.", "At 633 nm, by axis, ε is −5.7 + 11i across c and −13 + 14i along c. Depending on the polarisation, it reflects 57% across c and 71% along c, a contrast of 14 points.", "Between 0.5 and 5 eV, a small sphere of it in water absorbs with its most prominent peak at 3.44 eV, where its cross-section for each volume is 71 μm² per μm³ and ε is −1.8 + 4.1i. The sphere's plasmon needs ε₁ near −3.5 and a small ε₂.", "From 5.19 eV to 6.10 eV, ε₁ is negative for one polarisation and positive for another, and that is the widest of several such stretches. But to count as hyperbolic it has to be larger in size than ε₂ in both, and no such range is 0.05 eV wide. Within that stretch it comes nearest at 5.80 eV, where ε is 0.69 + 4.1i across c and −1.4 + 4.3i along c."]}, "run_times": {"this_property": ["r²SCAN single point with independent-particle optics (10 atoms, 192 k-points, 96-point k-mesh for the optics, 215 bands, k·p interpolation between the k-points): 3.5 min on 4 vCPUs (Intel Xeon)."]}}